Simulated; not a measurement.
{"material": "amorphous Si₉₅B₅ oxynitride with 17% N", "family": "silicate glasses and oxynitrides", "design": {"base": "Si", "second": "B", "second_percent": 5, "third": null, "third_percent": 0, "fourth": null, "fourth_percent": 0, "nitrogen": 17}, "nominal_atomic_percent": {"B": 1.77, "N": 10.97, "O": 53.57, "Si": 33.68}, "method": "One cell of this glass, which learned potentials quenched from the melt and DFT then relaxed. One cell's values scatter about the glass's. Springs kept the hot anions from pairing. So fast a quench leaves more disorder than a real glass has, and the composition may really crystallise or unmix. VASP then calculated the cells in r²SCAN+rVV10 at one k-point, without spin. A cell counts as relaxed if no force is over 0.15 eV/Å. A learned potential proposes how the ions follow a strain or a field, and directions in which it slides are pinned. That can leave one cell's modulus a fifth too high. The moduli are Voigt's averages, an upper bound. Neighbours are counted within 1.32 times the cation's usual distance to its three nearest anions, and their means are over the cations. The mean bond length averages each kind of bond's median. The formation energy is from the elements' crystals and molecules, whose runs had their own cutoff and k-meshes, with no correction. The electrons' responses are plain r²SCAN's. The spectrum is of independent electrons on a finer mesh, with the empty bands raised by HSE06's shift. Tauc's line is fitted where α is 30,000 to 200,000 per cm, and no gap is given where it ends well below the cells' lowest transitions. The index is at 633 nm, from ε∞ in a finite field, with that spectrum's dispersion.", "check_against_measurements": {"summary": "Against measurements on dense films and bulk glasses of oxides and oxynitrides, this method's mean error, and its root-mean-square error in a change, were: density 1% low and 5% (45 cases); Young's modulus 18% low and 21% (29 cases); index 1% high and 3% (34 cases); dielectric constant κ 3% low and 37% (76 cases); Tauc gap 13% low and 23% (31 cases, and 1 with no value). Over amorphous materials of all sorts, they were 1% high and 2% for 50 bond lengths, and 1% high and 13% for 53 coordination numbers. No formation energy or thermal conductivity was compared.", "properties": {"density": {"bar": "met", "least_change_taken_as_resolved": "12%"}, "Young's modulus": {"bar": "missed, with an error in a change of 21% (23% among films), against a bar of 11% and 64% for predicting no change", "least_change_taken_as_resolved": "26%"}, "refractive index": {"bar": "missed, with an error in a change of 4.1% among films, against a bar of 3.5% and 19% for predicting no change", "least_change_taken_as_resolved": "7%"}, "dielectric constant κ": {"bar": "missed, with an error in a change of 37% (45% among films), against a bar of 15% and 90% for predicting no change", "least_change_taken_as_resolved": "57%"}, "Tauc gap": {"bar": "missed, with an error in a change of 23%, against a bar of 9% and 39% for predicting no change", "least_change_taken_as_resolved": "26%"}, "mean bond length": {"bar": "missed, with an error in a change of 2.7% among films, against a bar of 2% and 22% for predicting no change", "least_change_taken_as_resolved": "4%"}, "mean coordination number": {"bar": "missed, with an error in a change of 13% (15% among films), against a bar of 10% and 69% for predicting no change", "least_change_taken_as_resolved": "17%"}}}, "atoms_in_the_cell": {"B": 1, "N": 11, "O": 53, "Si": 34}, "density_g_per_cm3": 2.361, "youngs_modulus_gpa": 75.785, "mean_coordination": 3.943, "mean_bond_length_angstrom": 1.642, "formation_energy_ev_per_atom": -2.545, "static_dielectric_constant": 4.273, "refractive_index": 1.557, "tauc_gap_ev": 5.249, "bulk_modulus_gpa": 38.043, "shear_modulus_gpa": 32.443, "electronic_dielectric_constant": 2.388, "hse06_gap_between_levels_at_gamma_ev": 3.972, "failures": [], "structure_from_the_learned_potential": {"cubic_cell_side_angstrom": 11.172, "positions_angstrom": {"B": [[0.884, 8.54, 8.504]], "N": [[9.569, 1.016, 6.465], [9.664, 3.672, 10.974], [0.854, 5.273, 0.455], [2.386, 3.062, 10.988], [4.866, 5.863, 3.543], [4.801, 6.461, 1.156], [9.396, 1.143, 1.036], [8.495, 1.832, 9.191], [3.434, 5.969, 7.382], [2.132, 0.211, 11.161], [7.14, 2.127, 0.095]], "O": [[6.616, 8.013, 3.482], [5.779, 4.715, 6.633], [2.483, 1.798, 2.198], [9.785, 9.614, 2.246], [9.917, 4.871, 4.957], [0.266, 2.758, 5.447], [3.662, 4.188, 1.939], [6.783, 7.171, 10.438], [9.535, 7.385, 3.86], [7.55, 2.741, 6.829], [6.127, 10.496, 2.725], [2.626, 3.411, 6.887], [10.734, 10.237, 10.984], [11.073, 3.253, 2.108], [2.315, 6.657, 2.499], [6.296, 4.03, 1.792], [6.052, 6.759, 8.087], [3.201, 1.661, 8.827], [4.983, 2.22, 6.908], [0.608, 0.151, 4.86], [3.102, 5.758, 10.341], [8.469, 8.018, 8.526], [10.972, 8.248, 7.75], [5.915, 8.861, 0.931], [0.827, 5.168, 6.51], [7.66, 0.031, 4.729], [4.243, 8.053, 10.197], [4.19, 8.546, 2.883], [4.989, 0.304, 4.78], [9.099, 9.482, 6.296], [6.277, 9.263, 8.935], [11.063, 7.38, 1.834], [7.51, 5.865, 4.541], [0.671, 1.197, 9.502], [4.722, 2.029, 0.979], [5.85, 0.636, 9.232], [9.962, 3.566, 7.379], [2.903, 0.892, 6.326], [2.241, 10.434, 2.784], [1.459, 4.491, 8.882], [6.54, 1.759, 2.961], [1.893, 7.801, 0.191], [0.269, 0.495, 1.993], [9.875, 1.555, 3.793], [6.123, 3.266, 8.942], [9.191, 6.87, 6.375], [2.829, 9.826, 5.212], [0.537, 8.886, 3.98], [4.698, 10.351, 7.16], [1.104, 9.834, 8.933], [5.422, 7.152, 5.732], [1.801, 7.602, 8.835], [7.251, 11.03, 7.265]], "Si": [[5.079, 5.029, 2.055], [8.397, 10.944, 6.16], [0.807, 10.842, 10.119], [1.962, 4.634, 10.388], [3.903, 6.983, 2.587], [1.947, 0.375, 1.678], [5.971, 10.607, 8.144], [5.013, 6.144, 6.989], [10.716, 1.338, 5.214], [6.122, 6.702, 4.362], [10.15, 10.784, 1.201], [6.111, 3.318, 7.301], [5.441, 7.584, 0.063], [8.825, 2.234, 10.886], [6.232, 2.413, 1.486], [2.815, 7.338, 10.074], [10.838, 4.134, 0.756], [6.765, 1.924, 9.612], [5.741, 8.978, 2.522], [1.26, 6.771, 1.262], [10.517, 8.326, 3.03], [6.335, 0.412, 3.873], [3.327, 2.801, 1.244], [10.357, 1.814, 2.307], [2.177, 1.645, 10.054], [3.906, 10.893, 5.85], [1.55, 10.13, 4.258], [8.954, 2.292, 7.554], [6.915, 7.776, 8.934], [9.037, 6.234, 4.91], [9.436, 8.192, 7.245], [2.194, 4.905, 7.404], [10.836, 4.134, 6.107], [3.411, 2.099, 7.258]]}}, "structure_relaxed_by_dft": {"cubic_cell_side_angstrom": 11.144, "positions_angstrom": {"B": [[0.886, 8.528, 8.454]], "N": [[9.55, 1.01, 6.461], [9.622, 3.686, 10.953], [0.857, 5.278, 0.451], [2.361, 3.053, 10.976], [4.839, 5.861, 3.549], [4.795, 6.453, 1.162], [9.365, 1.151, 1.038], [8.469, 1.833, 9.173], [3.44, 5.976, 7.397], [2.107, 0.207, 11.131], [7.113, 2.129, 0.102]], "O": [[6.612, 7.993, 3.48], [5.751, 4.697, 6.597], [2.465, 1.776, 2.216], [9.725, 9.594, 2.253], [9.897, 4.837, 4.935], [0.292, 2.746, 5.443], [3.639, 4.178, 1.95], [6.801, 7.132, 10.422], [9.493, 7.326, 3.816], [7.537, 2.741, 6.81], [6.143, 10.482, 2.706], [2.637, 3.418, 6.866], [10.688, 10.202, 10.957], [11.049, 3.246, 2.099], [2.304, 6.672, 2.493], [6.274, 4.03, 1.792], [6.077, 6.712, 8.072], [3.178, 1.662, 8.8], [4.976, 2.195, 6.882], [0.606, 0.142, 4.841], [3.115, 5.739, 10.325], [8.483, 7.994, 8.51], [10.963, 8.219, 7.684], [5.931, 8.84, 0.917], [0.834, 5.168, 6.495], [7.65, 0.036, 4.719], [4.263, 8.029, 10.154], [4.196, 8.551, 2.868], [4.973, 0.278, 4.766], [9.071, 9.45, 6.263], [6.283, 9.221, 8.913], [11.036, 7.404, 1.797], [7.478, 5.817, 4.519], [0.644, 1.204, 9.476], [4.693, 2.019, 0.982], [5.823, 0.622, 9.229], [9.95, 3.562, 7.368], [2.884, 0.888, 6.298], [2.222, 10.367, 2.77], [1.463, 4.485, 8.86], [6.509, 1.775, 2.973], [1.914, 7.798, 0.17], [0.261, 0.481, 1.994], [9.853, 1.56, 3.794], [6.093, 3.258, 8.917], [9.149, 6.843, 6.343], [2.812, 9.78, 5.207], [0.504, 8.848, 3.983], [4.672, 10.317, 7.16], [1.07, 9.826, 8.886], [5.429, 7.156, 5.733], [1.818, 7.606, 8.796], [7.225, 11.006, 7.253]], "Si": [[5.051, 5.021, 2.065], [8.377, 10.918, 6.153], [0.784, 10.815, 10.089], [1.962, 4.627, 10.367], [3.889, 6.991, 2.591], [1.937, 0.354, 1.68], [5.953, 10.569, 8.135], [5.009, 6.134, 6.979], [10.698, 1.334, 5.211], [6.106, 6.682, 4.357], [10.092, 10.754, 1.197], [6.092, 3.306, 7.273], [5.449, 7.554, 0.059], [8.797, 2.241, 10.863], [6.202, 2.412, 1.489], [2.832, 7.317, 10.025], [10.807, 4.145, 0.754], [6.737, 1.917, 9.595], [5.754, 8.965, 2.507], [1.261, 6.78, 1.243], [10.466, 8.301, 3.013], [6.324, 0.415, 3.869], [3.298, 2.79, 1.261], [10.328, 1.813, 2.306], [2.155, 1.646, 10.029], [3.887, 10.849, 5.84], [1.534, 10.08, 4.25], [8.938, 2.289, 7.542], [6.932, 7.738, 8.917], [9.006, 6.192, 4.883], [9.423, 8.163, 7.208], [2.205, 4.909, 7.388], [10.824, 4.122, 6.092], [3.399, 2.091, 7.232]]}}, "run_times": ["melt and quench on the learned potential PET-MAD-S 1.6 (with VASP's single points, to correct its pressure), 6 runs (96 to 104 atoms): 3,048 to 7,976 s each on 4 vCPUs (AMD EPYC).", "r²SCAN+rVV10 relaxation in VASP, 6 runs (96 to 104 atoms): 260 to 752 s each on 16 vCPUs (AMD EPYC).", "r²SCAN response to a field in VASP, 4 runs (96 to 101 atoms): 819 to 2,122 s each on 16 vCPUs (AMD EPYC, Intel Xeon).", "r²SCAN response to a field in VASP (again, by damped steps, as the Born charges had missed their sum rule), 2 runs (99 to 101 atoms): 866 to 2,193 s each on 16 vCPUs (AMD EPYC, Intel Xeon).", "r²SCAN+rVV10 force constants in VASP, 4 runs (96 to 101 atoms): 251 to 729 s each on 16 vCPUs (AMD EPYC).", "r²SCAN+rVV10 elastic constants in VASP, 6 runs (96 to 104 atoms): 626 to 1,250 s each on 16 vCPUs (AMD EPYC, Intel Xeon).", "HSE06 levels in VASP, 4 runs (96 to 101 atoms): 119 to 196 s each on 16 vCPUs (AMD EPYC, Intel Xeon).", "r²SCAN optical spectrum in VASP, 4 runs (96 to 101 atoms): 358 to 611 s each on 16 vCPUs (AMD EPYC, Intel Xeon)."]}